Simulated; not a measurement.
{"formula": "Cs2TlPaF8", "space_group": "I-4m2", "property": "spin–orbit splittings at the band edges", "method": {"name": "r²SCAN with spin–orbit coupling", "program": "dft", "known_error": "In our tests on 11 semiconductors with no atom heavier than tellurium, r²SCAN's split-off energies were typically 5% under the measured ones (in Carrier and Wei, arXiv:cond-mat/0403409), while its gaps are usually too narrow, and its spin splittings have had only one test against measurement (Sakano et al., arXiv:1205.3005)."}, "notes": ["The bands, and so the gap, were made self-consistent with spin–orbit coupling, with no atom moved.", "Coordinates of k are in the reciprocal axes of the conventional cell.", "The remaining notes are on the crystal's structure and ground state.", "Few compounds of Pa have been made, so a missing competing phase is likelier than usual.", "Where empty 5f levels set the gap, that in r²SCAN can be far narrower than a hybrid functional's, and we haven't tested it against measurement.", "With spin–orbit coupling a gap in r²SCAN is usually too narrow, so it needn't be nearer the real one than the gap without."], "values": {"r²SCAN_gap_without_the_coupling_eV": 4.28, "r²SCAN_gap_with_the_coupling_eV": 4.02, "valence_top_at": "zone-boundary point k = (0.5, 0.5, 0.5)", "conduction_bottom_at": "near k = (0.33, 0, 1)", "valence_spin_splitting_meV": 9, "conduction_spin_splitting_meV": 25}, "structure": {"cell": {"a": 6.455, "c": 12.258}, "sites": [["Cs", "2a", 0, 0, 0], ["Cs", "2c", 0, 0.5, 0.25], ["Tl", "2b", 0, 0, 0.5], ["Pa", "2d", 0, 0.5, 0.75], ["F", "16j", 0.1954, 0.2989, 0.6455]], "relaxed_in": "r²SCAN", "starting_structure": "a calculated one from the Alexandria database"}, "ground_state": {"method": "r²SCAN", "program": "dft", "energy_above_hull_meV_per_atom": 19, "magnetic_order": "none"}, "notes_on_the_results": {"notes": ["Without the coupling, neither edge is a threefold level that lies clear of the other bands, so no split-off energy is given.", "Spins at the valence edge: the band's two branches lie 8.6 meV apart. The edge is a valley away from the k-points at which time reversal makes them meet, so it has no linear coefficient. Of such points the band comes nearest to the edge at the zone-boundary point k = (0.5, 0.5, 0), 9.5 meV lower, near which its branches part by 2αk, with α of 0.08 eV Å along [1 −1 0], under 0.05 along [0 0 1], and next to nothing at right angles to both.", "Spins at the conduction edge: the band's two branches lie 25 meV apart. The edge is a valley away from the k-points at which time reversal makes them meet, so it has no linear coefficient."]}, "run_times": {"this_property": ["r²SCAN+SOC single point with band energies (12 atoms, 36 k-points, with a search for the band edges over many further k-points): 40 s on 16 vCPUs (Intel Xeon)."]}}